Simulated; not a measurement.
{"formula": "SrCu4P2", "space_group": "P4_2/mnm", "property": "Bader charges", "method": {"name": "r²SCAN, with Bader's analysis of the density", "program": "our DFT code", "known_error": "In our tests on over 100 crystals, our DFT code's and VASP's mean charges of an element differed by 0.01 e in the median, and by about 0.3 e at most, in perchlorates, where our DFT code's match a calculation with all the electrons."}, "notes": ["A Bader charge is not an oxidation state: in a salt it's usually smaller, and in an alloy it also counts how the atoms share the space.", "Our own script averages the atoms' charges, and gives any maximum of the density on a bond between two like atoms of a non-metal or metalloid to those atoms.", "Electrons between the atoms, as in an electride, count as an atom's unless the density has a maximum there."], "caution": "The crystal's structure or ground state is in some doubt; see the notes after the results.", "values": {"mean_charges_e": {"Sr": 1.35, "Cu": 0.17, "P": -1.01}, "mean_basin_volumes_Å3": {"Sr": 15.9, "Cu": 12.7, "P": 19.2}}, "structure": {"cell": {"a": 7.429, "c": 3.808}, "sites": [["Sr", "2a", 0, 0, 0], ["Cu", "8i", 0.1609, 0.5827, 0], ["P", "4f", 0.2793, 0.2793, 0]], "relaxed_in": "r²SCAN", "starting_structure": "a calculated one from the Alexandria database"}, "ground_state": {"method": "r²SCAN", "program": "our DFT code", "energy_above_hull_meV_per_atom": 34, "magnetic_order": "none"}, "notes_on_the_results": {"notes": ["The remaining notes are on the crystal's structure and ground state.", "Another structure of this formula, one from OQMD in space group R-3m, lies 21 meV per atom below the crystal."]}, "run_times": {"this_property": ["Our DFT code, r²SCAN single point with Bader charges (14 atoms, 400 k-points): 61 s on 4 vCPUs (Intel Xeon)."]}}